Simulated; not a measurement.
{"formula": "CoAg2Zn5", "space_group": "I4/mmm", "property": "plasma frequency and Fermi velocity", "method": {"name": "r²SCAN", "program": "The DFT code and BoltzTraP2 26.3.1", "known_error": "In our tests on 28 metals, its plasma frequencies missed the measured ones by 13% in the median and were mostly too high, most of all in the magnets Fe and FeSn, at 1.7 and 2.6 times the measured."}, "notes": ["BoltzTraP2 interpolated the bands from 2823 irreducible k-points. The sums over the Fermi surface are at 300 K, without spin–orbit coupling. The plasma frequency is Drude's, unscreened. All electrons are taken to have one mean free path λ, which isn't calculated. Correlations that make electrons heavier are left out.", "These are the figures of the magnetic order that is given, and can change much with that order.", "The remaining notes are on the crystal's structure and ground state.", "r²SCAN puts the magnetic metals Cr, Fe and Co too low in energy beside many of their compounds, so one that has been made can seem unstable, most of all where that element is among its competing phases.", "r²SCAN can give a metal moments that are too large, or that the real one lacks, and can choose the wrong order."], "structure": {"cell": {"a": 4.03, "c": 13.992}, "sites": [["Co", "2a", 0, 0, 0], ["Ag", "4e", 0, 0, 0.2423], ["Zn", "2b", 0, 0, 0.5], ["Zn", "8g", 0, 0.5, 0.1135]], "relaxed_in": "r²SCAN", "starting_structure": "a guess, made by putting other elements into a known structure and scaling its cell"}, "values": {"plasma_frequency_eV": 4.96, "rms_fermi_velocity_1e5_m_per_s": 8.35, "resistivity_times_mean_free_path_1e-16_ohm_m2": 17.8, "lowest_plasma_frequency_eV": 3.95, "highest_plasma_frequency_eV": 5.39, "resistivity_times_mean_free_path_along_best_axis_1e-16_ohm_m2": 15.5, "resistivity_times_mean_free_path_along_worst_axis_1e-16_ohm_m2": 25.3}, "ground_state": {"method": "r²SCAN", "program": "dft", "energy_above_hull_meV_per_atom": 36, "magnetic_order": "antiferromagnetic"}, "notes_on_the_results": {"notes": ["The plasma frequency is 5.39 eV in the ab plane and 3.95 along c, with a root mean square of 4.96. On their own k-mesh, these sums have 0.19 states per eV and atom at the Fermi level.", "The resistivity times λ is 15.5 × 10⁻¹⁶ Ω m² in the ab plane and 25.3 along c, with a harmonic mean of 17.8."]}, "run_times": {"this_property": ["r²SCAN single point with band energies, 14 runs (16 atoms, 420 k-points, spin-polarised): from 37 s (bands at 70 k-points) to 83 s (bands at 564 k-points) on 16 vCPUs (AMD EPYC), summing to 16 min.", "BoltzTraP2, band interpolation and Boltzmann transport, 5 runs (16 atoms): from 12 s (14 bands, 70 irreducible k-points) to 58 s (16 bands, 2,823 irreducible k-points) on 4 vCPUs (Intel Xeon), summing to 2.1 min.", "Together these used 4.4 vCPU-hours."]}}